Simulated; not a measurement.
{"formula": "Y2Pt3CuSn4", "space_group": "P-4m2", "property": "Mössbauer parameters", "of": {"nucleus": "119Sn"}, "method": {"name": "r²SCAN", "program": "dft", "known_error": "In our tests its isomer shifts missed 27 measured ones by 0.12 mm/s on average, and its splittings were typically a quarter off, and too large for tin(II)."}, "notes": ["The parameters are for atoms at rest. Velocities are for the γ ray of 23.87 keV. The splitting has the sign of eQVzz, for the excited level's tabulated quadrupole moment Q of −132 mb (Stone, IAEA, INDC(NDS)-0833, 2021). A site's number counts its element's sites in the structure's order.", "The isomer shift is against CaSnO₃ or SnO₂, from the density at the nucleus by a straight line that is fitted to the measured shifts of 27 sites. How well it ranks similar crystals hasn't been tested.", "Spin–orbit coupling is left out, which can move the gradients at and beside Pt and Sn. In our tests it moved some heavy elements' by next to nothing, and Bi's in Bi₂Se₃ by over half."], "structure": {"cell": {"a": 4.402, "c": 11.043}, "sites": [["Y", "2g", 0, 0.5, 0.2332], ["Pt", "1a", 0, 0, 0], ["Pt", "2g", 0, 0.5, 0.637], ["Cu", "1b", 0.5, 0.5, 0], ["Sn", "1c", 0.5, 0.5, 0.5], ["Sn", "1d", 0, 0, 0.5], ["Sn", "2g", 0, 0.5, 0.8704]], "relaxed_in": "r²SCAN", "starting_structure": "a guess, made by putting other elements into a known structure and scaling its cell"}, "values": {"sites": {"Sn1": {"isomer_shift_mm_per_s": 1.49, "quadrupole_splitting_mm_per_s": 0.62, "Vzz_1e21_V_per_m2": -7.46, "asymmetry": 0, "Vzz_axis": "along c"}, "Sn2": {"isomer_shift_mm_per_s": 1.51, "quadrupole_splitting_mm_per_s": 0.56, "Vzz_1e21_V_per_m2": -6.73, "asymmetry": 0, "Vzz_axis": "along c"}, "Sn3": {"isomer_shift_mm_per_s": 1.52, "quadrupole_splitting_mm_per_s": -0.25, "Vzz_1e21_V_per_m2": 2.74, "asymmetry": 0.74, "Vzz_axis": "at right angles to c"}}, "mean_isomer_shift_mm_per_s": 1.51}, "ground_state": {"method": "r²SCAN", "program": "dft", "energy_above_hull_meV_per_atom": 98, "magnetic_order": "none"}, "notes_on_the_results": {"notes": ["By Löwdin's projections, Sn1's valence shell holds 1.34 s and 2.83 p electrons, of which the p orbital along the axis of Vzz holds 1.07 electrons, and the two across it 0.88 each on average; Sn2's valence shell holds 1.35 s and 2.83 p electrons, of which the p orbital along the axis of Vzz holds 1.07 electrons, and the two across it 0.88 each on average; Sn3's valence shell holds 1.39 s and 3.18 p electrons, of which the p orbital along the axis of Vzz holds 1.10 electrons, and the two across it 1.04 each on average. These counts move charge from anions to cations, so they compare only between sites with like neighbours, and to about 0.03 electron. In our tests an imbalance of under 0.2 electron followed the gradient poorly. In a few test crystals an s electron was worth about +3.6 mm/s of shift, and a p electron −0.4."]}, "run_times": {"this_property": ["r²SCAN single point with electric field gradients (10 atoms, 1,960 k-points): 36 s on 16 vCPUs (Intel Xeon).", "r²SCAN single point with electric field gradients (10 atoms, 800 k-points): 74 s on 4 vCPUs (Intel Xeon).", "r²SCAN single point (10 atoms, 384 k-points): 64 s on 4 vCPUs (Intel Xeon).", "Together these used 19 vCPU-minutes."]}}